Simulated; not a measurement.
{"formula": "RuS2", "space_group": "Pa-3", "property": "relaxed structure and ground state", "method": {"name": "HSEsol", "program": "dft", "in_general": "The crystal is relaxed with density functional theory in a plane-wave PAW code, using HSEsol, a hybrid of PBEsol with a quarter of exact exchange at short range, with spin. DFT starts from a learned potential's guess (PET-MAD or PET-OMat) where that lies near the starting structure, and from the starting structure too where the guess goes far. A few collinear magnetic orders are tried wherever a moment survives, and the relaxation keeps the starting symmetry unless such an order lowers it. All this is at 0 K, for perfectly ordered crystals, without zero-point energy, spin–orbit coupling, a Hubbard U or long-range dispersion forces. Here r²SCAN relaxes each crystal first and searches its magnetic orders. HSEsol then relaxes it again on a coarser k-mesh, and its energy is corrected to the usual mesh by the change that r²SCAN shows between the two. In HSE06, where we tested it, that leaves an error of about 2 meV per atom in an insulator, and up to 20 in a metal. Where both functionals give a crystal no moments and a gap of over 0.15 eV, and r²SCAN shows that the coarser mesh displaces its structure, that is corrected in the same way.", "caveats": ["HSEsol keeps HSE06's screening length, which HSE06's authors chose partly by its agreement with 13 solids' measured band gaps, and this crystal may have been among them."]}, "structure": {"cell": {"a": 5.557}, "sites": [["Ru", "4a", 0, 0, 0], ["S", "8c", 0.3894, 0.3894, 0.3894]], "relaxed_in": "HSEsol", "starting_structure": "a measured one from the Crystallography Open Database", "before_relaxation": {"space_group": "Pa-3", "cell": {"a": 5.611}, "sites": [["Ru", "4a", 0, 0, 0], ["S", "8c", 0.3883, 0.3883, 0.3883]]}}, "values": {"volume_Å3_per_atom": 14.3, "density_g_per_cm3": 6.39, "formation_energy_eV_per_atom": -0.898, "band_gap_eV": 1.83, "least_direct_gap_eV": 2.3, "magnetic_order": "none"}, "measured": ["Measured at an unlisted temperature: a = 5.611 Å (Lutz et al., Acta Crystallographica C, 1990; COD 9016356). The relaxed volume is 2.9% smaller. In the measured cell, the relaxed fractional coordinates put every atom within 0.02 Å of its measured place."], "notes_on_the_results": {"notes": ["Relaxed RuS₂: space group Pa-3, 12 atoms in the primitive cell, 14.30 Å³ per atom, 6.39 g/cm³", "Neighbours: Ru has 6 S at 2.33 Å [RuS₆ octahedron, angles 86 to 94°]. S has 1 S at 2.13 Å and 3 Ru at 2.33 Å. The shortest Ru–Ru distance is 3.93 Å.", "Formation energy: −0.898 eV per atom, from hcp Ru (space group P6_3/mmc) and orthorhombic S₈ (space group Fddd).", "Magnetism: no moments. No lower state with moments came from a search in r²SCAN, or from a start with high spins in HSEsol.", "r²SCAN had relaxed the crystal to 14.89 Å³ per atom.", "Band gap (HSEsol): 1.83 eV, indirect, from a point near k = (0.46, 0.43, 0.03) to Γ. The least direct gap is 2.30 eV, at Γ. On this structure r²SCAN's gap is 1.04 eV, from a point near k = (0.44, 0, 0) to Γ, and its least direct gap is 1.31 eV. Here k is in the reciprocal axes of the conventional cell."]}, "run_times": {"this_calculation": ["r²SCAN single point, 5 runs (12 atoms): from 2 s (54 k-points) to 12 s (54 k-points, spin-polarised) on 4 vCPUs, summing to 30 s.", "r²SCAN relaxation (12 atoms, 5×5×5 k-mesh, 4 steps): 11 s on 4 vCPUs (AMD EPYC).", "HSEsol single point, 4 runs (12 atoms, 54 k-points): from 31 s to 79 s (spin-polarised) on 16 vCPUs, summing to 3.3 min.", "PBEsol+U single point (12 atoms, 3×3×3 k-mesh, spin-polarised): 3 s on 4 vCPUs (AMD EPYC).", "HSEsol relaxation (12 atoms, 54 k-points, 5 steps): 74 s on 16 vCPUs (AMD EPYC).", "r²SCAN single point with band energies, 3 runs (12 atoms, 54 k-points): from 3 s (bands at 22 k-points) to 4 s (bands at 21 k-points) on 4 vCPUs (AMD EPYC), summing to 11 s.", "HSEsol single point with band energies (12 atoms, 5×5×5 k-mesh, bands at 2 k-points): 32 s on 16 vCPUs (Intel Xeon).", "Together these used 85 vCPU-minutes."]}}